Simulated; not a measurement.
{"formula": "Y12Co6Au", "space_group": "Im-3", "property": "plasma frequency and Fermi velocity", "method": {"name": "r²SCAN", "program": "The DFT code and BoltzTraP2 26.3.1", "known_error": "In our tests on 28 metals, its plasma frequencies missed the measured ones by 13% in the median and were mostly too high, most of all in the magnets Fe and FeSn, at 1.7 and 2.6 times the measured."}, "notes": ["BoltzTraP2 interpolated the bands from 213 irreducible k-points. The sums over the Fermi surface are at 300 K, without spin–orbit coupling. The plasma frequency is Drude's, unscreened. All electrons are taken to have one mean free path λ, which isn't calculated. Correlations that make electrons heavier are left out.", "These are the figures of the magnetic order that is given, and can change much with that order.", "The remaining notes are on the crystal's structure and ground state.", "r²SCAN puts the magnetic metals Cr, Fe and Co too low in energy beside many of their compounds, so one that has been made can seem unstable, most of all where that element is among its competing phases.", "r²SCAN can give a metal moments that are too large, or that the real one lacks, and can choose the wrong order."], "structure": {"cell": {"a": 9.66}, "sites": [["Y", "24g", 0, 0.1916, 0.3002], ["Co", "12e", 0.1118, 0, 0.5], ["Au", "2a", 0, 0, 0]], "relaxed_in": "r²SCAN", "starting_structure": "a calculated one from the Alexandria database"}, "values": {"plasma_frequency_eV": 1.54, "rms_fermi_velocity_1e5_m_per_s": 1.59, "resistivity_times_mean_free_path_1e-16_ohm_m2": 38.0, "spin_polarisation_of_current_percent": -5}, "ground_state": {"method": "r²SCAN", "program": "dft", "energy_above_hull_meV_per_atom": 52, "magnetic_order": "ferrimagnetic"}, "notes_on_the_results": {"notes": ["The mean plasma frequency is 1.06 eV for the majority spin and 1.12 eV for the minority spin, which add in squares. In these sums the two spins have 0.58 and 0.27 states per eV and atom, with root-mean-square velocities of 1.32 and 2.05 × 10⁵ m/s. With one relaxation time, the current's spin polarisation is 5%, in favour of the minority spin."]}, "run_times": {"this_property": ["r²SCAN single point with band energies, 7 runs (19 atoms, 6×6×6 k-mesh, spin-polarised): from 20 s (bands at 18 k-points) to 2.7 min (bands at 320 k-points) on 16 vCPUs, summing to 8.2 min.", "BoltzTraP2, band interpolation and Boltzmann transport, 4 runs (19 atoms): from 5 s (23 bands, 18 irreducible k-points) to 6 s (25 bands, 76 irreducible k-points) on 4 vCPUs (Intel Xeon), summing to 21 s.", "Together these used 2.2 vCPU-hours."]}}